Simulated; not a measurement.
{"formula": "LaMn4Al8", "space_group": "I4/mmm", "property": "surface energy and work function", "of": {"face": "(1 1 0)", "terminations": ["LaMn2, with 2 Al at 1.45 Å beneath it as cut", "2 Al, with 2 Al at 0.77 Å and 2 Mn at 1.75 Å beneath it as cut"]}, "method": {"name": "r²SCAN on a slab", "program": "dft", "known_error": "In our r²SCAN tests on four faces of Fe and Ni, work functions were 0.25 to 1.0 eV too low, and Fe's mean surface energy matched measurement; other magnets' are untested."}, "notes": ["The slab was started in the crystal's magnetic order, and no other was tried at the face.", "The surface stress is rough: in our test on one face of a metal, it went from 0.8 to 1.9 N/m with the mesh and the thickness.", "The moments are sizes, for each element's outermost atoms, however deep those lie. Each is within a sphere whose radius is about 0.4 of its atom's shortest bond, so a change in that bond at the face changes the value by that alone.", "The cut breaks 24.3 Mn–Al (2.61 to 2.74 Å), 18.2 La–Al (3.13 to 3.29 Å), 6.1 Al–Al (2.90 Å) and 6.1 La–Mn (3.45 Å) bonds per nm², for the two new faces together.", "The slab's two sides differ, so its energy and stress are their means, and any pair of numbers is in the order of the terminations.", "The slab is bare and stoichiometric. A learned potential (PET-OMat) chose its cut and starting positions, from which r²SCAN relaxed it, with its middle held. A reconstruction may have been missed, and no other thickness was tried.", "The remaining notes are on the crystal's structure and ground state.", "A non-collinear magnetic order, of which none was calculated, may be lower.", "r²SCAN can give a metal moments that are too large, or that the real one lacks, and can choose the wrong order."], "caution": "The crystal's structure or ground state is in some doubt; see the notes after the results.", "values": {"mean_surface_energy_J_per_m2": 1.53, "work_function_eV": [3.3, 4.05], "mean_tensile_surface_stress_averaged_over_directions_N_per_m": 0.9, "outer_atoms_move_out_from_slab_middle_A": [{"La": 0.03, "Mn": 0.04}, {"Al": -0.13}], "moment_within_spheres_of_topmost_atoms_μB": [{"Mn": 3.86}, {"Mn": 2.99}], "their_moment_within_spheres_in_the_crystal_μB": [{"Mn": 2.96}, {"Mn": 2.96}]}, "structure": {"cell": {"a": 9.047, "c": 5.142}, "sites": [["La", "2a", 0, 0, 0], ["Mn", "8f", 0.25, 0.25, 0.25], ["Al", "8i", 0.3462, 0, 0], ["Al", "8j", 0.2736, 0.5, 0]], "relaxed_in": "r²SCAN", "starting_structure": "a calculated one from the Materials Project", "slab": {"atoms": 52, "thickness_A": 12.8, "surface_cell": {"a": 5.14, "b": 12.79, "gamma": 90.0}}}, "ground_state": {"method": "r²SCAN", "program": "dft", "energy_above_hull_meV_per_atom": 17, "magnetic_order": "antiferromagnetic"}, "notes_on_the_results": {"notes": ["The remaining notes are on the crystal's structure and ground state.", "Against the structure on which the magnetic orders were first compared, the lowest one's relaxation strains the crystal by up to 1.7% and shifts atoms by up to 0.04 Å."]}, "run_times": {"this_property": ["The learned potential PET-OMat, first guess at the structure, which DFT may not use (26 atoms): 9 s on 4 vCPUs (AMD EPYC).", "The learned potential PET-OMat, screening and relaxations of candidate slabs, 4 runs: from 53 s (at most 96 atoms, 1 face) to 2.8 min (at most 191 atoms, 6 faces) on 16 vCPUs, summing to 5.9 min.", "r²SCAN relaxation in a fixed cell, 4 runs (spin-polarised, cell with vacuum, 5 steps): from 87 s (52 atoms, 24 k-points) to 5.6 min (78 atoms, 16 k-points) on 16 vCPUs (AMD EPYC), summing to 12 min.", "r²SCAN single point, 6 runs (spin-polarised): from 54 s (26 atoms, 528 k-points) to 4.2 min (78 atoms, 36 k-points, cell with vacuum) on 16 vCPUs (AMD EPYC), summing to 11 min.", "r²SCAN single point (78 atoms, 36 k-points, spin-polarised, cell with vacuum): 3.7 min on 32 vCPUs (AMD EPYC).", "Together these used 9.9 vCPU-hours.", "These runs were for 4 cuts of its faces together."]}}